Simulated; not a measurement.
{"formula": "Rb2PdH4", "space_group": "P4_2/mnm", "property": "lattice thermal conductivity", "of": {"temperature_K": 300}, "method": {"name": "the phonons' Boltzmann equation with three-phonon, four-phonon and isotope scattering, and wave-like tunnelling between branches, on forces from r²SCAN", "program": "The DFT code, phono3py 4.13 and FourPhonon 1.3, with our own scripts for the force constants", "known_error": "In our tests near 300 K, some in PBEsol, crystals that were too anharmonic for this method or had imaginary modes came out at 0.3 to 4 times the measured value."}, "notes": ["Wavevectors q are in the reciprocal axes of the conventional cell.", "The remaining notes are on the crystal's structure and ground state.", "The gap in r²SCAN is typically 20 to 30% too narrow, by our tests."], "caution": "Some of these results are doubtful; see the notes after them.", "structure": {"cell": {"a": 5.867, "c": 8.57}, "sites": [["Rb", "4d", 0, 0.5, 0.25], ["Pd", "2a", 0, 0, 0], ["H", "4e", 0, 0, 0.1921], ["H", "4f", 0.1987, 0.1987, 0]], "relaxed_in": "r²SCAN", "starting_structure": "a measured one, of the deuterated compound, from the Crystallography Open Database"}, "values": {"conductivity_W_per_m_K": null}, "ground_state": {"method": "r²SCAN", "program": "dft", "energy_above_hull_meV_per_atom": 0, "magnetic_order": "none"}, "notes_on_the_results": {"notes": ["The conductivity isn't settled, since the calculation gives its phonons a mean width of 12.0% of their frequencies, which is too wide for the method, whose limit is 8%. That width may be the method's error, since the crystal has stiff bonds, with phonons up to 1873 cm⁻¹, and where such bonds swing, as in a molecular ion, this method can overstate four-phonon scattering. Without four-phonon scattering, whose calculated rates are unsure once they are so high, the mean width would be 3.2%. The fitted force constants give no imaginary phonon.", "The solution itself came to 1.83 W/(m K), as a mean over directions. That and the figures below may be far off, and count as no values. In our tests, crystals that were too anharmonic mostly came out at 0.4 to 0.9 times their measured conductivities, but CuI at 4 times. The force constants were fitted to the forces in 72 randomly displaced supercells, with Born charges found by perturbation theory with r²SCAN.", "By direction, the solution came to 1.81 W/(m K) in the plane of a and b, and 1.88 along c.", "The heat capacity is 1.20 MJ/(m³ K). In displacements as large as classical thermal motion's, the cubic forces are 23% of the harmonic ones. The strongest bonds set that figure, which says little of a loosely held atom. Over all the modes, most of which carry little heat, the phonons' widths are on average 12.0% of their frequencies, and would be 3.2% without four-phonon scattering. Four-phonon collisions make 20% of the scattering of those that carry the heat.", "Half of the heat is carried by phonons below 38 cm⁻¹, and nine tenths below 72, in a spectrum that reaches 1873 and whose widest gap runs from 817 to 1492. Half is carried by free paths of over 14 nm, in modes that hold 3.0% of the heat capacity. Half is carried by phonons that are faster than 1.4 km/s, and half by those that live longer than 8.8 ps. These medians follow whichever modes still carry the heat, so more scattering can raise them.", "By frequency, in steps of 10 cm⁻¹ from zero, the shares of the heat are 7, 15, 17, 16, 16, 7, 9, 8 and 2%, with 4% above 90. By branch, counted from the lowest at each wavevector, the first 6 carry 17, 23, 22, 7, 6 and 2%, and the other 36 together 24%.", "These are the 8 modes with the largest shares of the heat on this mesh of 567 wavevectors, each with its number of equivalent wavevectors, its frequency, speed and lifetime, and their joint share: branch 2 at q = (1/9, 0, 0), ×4, 10 cm⁻¹, 1.6 km/s, 170 ps, 5.1%; branch 3 at q = (0, 0, 1/7), ×2, 14 cm⁻¹, 2.6 km/s, 82 ps, 2.9%; branch 1 at q = (1/9, 0, 1/7), ×8, 12 cm⁻¹, 1.4 km/s, 53 ps, 2.2%; branch 3 at q = (1/9, 1/9, 1/7), ×8, 28 cm⁻¹, 2.6 km/s, 17 ps, 2.2%; branch 3 at q = (1/9, 0, 0), ×4, 18 cm⁻¹, 2.7 km/s, 22 ps, 2.1%; branch 3 at q = (1/9, 1/9, 0), ×4, 25 cm⁻¹, 2.8 km/s, 24 ps, 2.0%; branch 3 at q = (2/9, 1/9, 1/7), ×16, 41 cm⁻¹, 2.5 km/s, 9.2 ps, 1.8%; branch 2 at q = (1/9, 0, 1/7), ×8, 12 cm⁻¹, 1.4 km/s, 41 ps, 1.8%. The modes nearest Γ also stand for the longer waves that the mesh misses, so their shares, and those of the lowest frequencies, depend on the mesh. The four-phonon rates are sampled at random, so the lifetime and share of a mode that is scattered mostly that way can be far off.", "It would be 30% higher without four-phonon scattering, 1% higher with one isotope of each element, and 3% lower by relaxation times, which treat every collision as resisting the flow. Tunnelling between modes gives 17% of it, or 0.31 W/(m K), which is left out of the shares of the heat above. Our own correction for the longest sound waves, which phono3py's mesh samples poorly, gives 8% of the conductivity. In grains of 100 nm, whose walls scatter every phonon, it is 1.50 W/(m K), or 82% as much. That includes 0.31 W/(m K) of tunnelling, which was calculated again with the walls' scattering added to the modes' widths. Of the heat in those grains, tunnelling aside, half is carried below 41 cm⁻¹ and nine tenths below 77, and the lowest three branches carry 54%. With tunnelling, the conductivity within such a grain is 1.46 W/(m K) along a, 1.46 along b and 1.58 along c. Tunnelling isn't calculated again for the mean values without four-phonon scattering and with one isotope of each element, but is held at 0.31 W/(m K).", "By the fitted force constants, the lowest optical mode at Γ is 46 cm⁻¹, moving the atoms mostly perpendicular to c, with 99% of its kinetic energy on Rb; and the lowest mode of the waves that double the cell, at Z, is 25 cm⁻¹, moving the atoms mostly perpendicular to c, with 69% of its kinetic energy on Rb and 30% on Pd. Under 40 cm⁻¹ the fit can be off by tens of cm⁻¹, and can hide a weak instability. A mode can be low because its atoms are heavy, so these shares needn't show which atom is held most loosely.", "At 300 K its phonons are strongly damped. Heat then also shifts their frequencies, which is left out, and can change the value by a third or more. The widths and the four-phonon share may be too high, and the conductivity too low, since the crystal has stiff bonds, with phonons up to 1873 cm⁻¹, and where such bonds swing, as in a molecular ion, this method can overstate four-phonon scattering. Hydrogen's zero-point motion is large, and its effect on the force constants is left out. In our test, r²SCAN gave LiH 1.5 times its measured conductivity, and NaH 3 times a pressed pellet's.", "A separate calculation of its harmonic spectrum, by frozen waves, found no imaginary mode at its own wavevectors."]}, "run_times": {"this_property": ["Drawing of randomly displaced supercells: 1 s on 4 vCPUs (Intel Xeon).", "r²SCAN single point, 74 runs: from 7 s (56 atoms, 4 k-points) to 17 s (70 atoms, 12 k-points) on 16 vCPUs (AMD EPYC), summing to 14 min.", "r²SCAN single point, 2 runs (42 atoms, 6 k-points): 17 s each on 4 vCPUs (AMD EPYC).", "r²SCAN DFPT permittivity and Born charges with their ground state (14 atoms, 36 k-points, further k-points of its own for the field's response): 10 s on 16 vCPUs (AMD EPYC).", "phono3py and FourPhonon, phonon Boltzmann transport with three-phonon scattering and randomly sampled four-phonon processes, after a fit of force constants to given forces (14 atoms, 567 three-phonon q-points): 3.0 min on 16 vCPUs (AMD EPYC).", "Together these used 4.5 vCPU-hours."]}}